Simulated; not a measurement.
{"step": "CHNH2* → NH2* + CH*", "face": "PtSi(011)", "about": "Part of a network of reactions for the thermal atomic layer deposition of PtSi on itself. The slab was cut from the crystal at rev-vdW-DF2's lattice (a = 5.657, b = 3.626, c = 5.967 Å), and is 8.2 Å thick, with its lowest 50% of atoms held and Si outermost. In rev-vdW-DF2 it had the lowest surface energy of 37 endings of 9 low-index faces that aren't polar, each in its smallest cell, at chemical potentials midway between those of the film's equilibria with its two neighbouring solids. In rev-vdW-DF2's tests of this slab with Cl, CO and an adatom, a finer k-mesh than the energies' moved an energy of adsorption by up to 0.02 eV (1.4%), and more held layers by 0.11 eV (9.7%), where the percentages are of those energies' mean size.", "method": "Plane-wave PAW DFT in our DFT code. rev-vdW-DF2 made the structures and vibrations, from starts that learned potentials proposed, and r²SCAN+rVV10, optB88-vdW and RPBE are single points on those structures. optB88-vdW is close kin to rev-vdW-DF2, so their agreement shows little, and RPBE has no dispersion, so it binds large fragments too weakly. A star marks what is adsorbed. Each fragment is alone in its cell on a clean face, where a film that grows is crowded and rough. Energies are electronic, with no zero-point energy unless they say so. The slab is Pt48Si48, with its lowest 48 atoms held, in a cell of 1.58 nm² by 22.5 Å, with a dipole correction. Its k-mesh is 2×2 shifted for structures and 2×2 shifted for energies, which are extrapolated from a Gaussian smearing of 0.2 eV. Each energy had a search for lower electronic states. rev-vdW-DF2's also tested for a magnet, and the other methods have spin only where it found one. Wavenumbers are with the slab held still, so by the reduced mass the stretch of a bond to one of its atoms is too low, by up to about half where that atom is much the lighter. Reactants and products are each at their lowest found, and apart, from runs that aren't among those timed here. Atoms count as bonded within 1.22 times the sum of their covalent radii plus 0.1 Å, and hollows of different stacking aren't told apart.", "search": "The learned potential PET-MAD began 18 scans and 40 guesses with the bonds half made, and refined the lowest, which it also tried at 24 other places. Another learned potential climbed from 32 copies of the lowest tops. DFT tried 3 of the lowest paths, and a lower one may exist. Moves between sites and conformers are taken to be faster than the step. One calculator jumped between all these structures, which is the likely cause of any warning on its trajectory's energy.", "known_errors": ["Against 15 barriers of small molecules on Ru, Rh, Ir and NiAl, derived from measurements (three are those of functionals that match molecular beams, one of them RPBE), the mean absolute error was 0.41 eV (46% of the mean size) in rev-vdW-DF2, 0.50 (55%) in r²SCAN+rVV10, 0.35 (39%) in optB88-vdW and 0.16 (18%) in RPBE. On average rev-vdW-DF2 put the 7 from the gas 0.56 eV (77%) too low, the 5 splittings on the surface 0.29 eV (31%) too low and the 3 recombinations 0.28 eV (22%) too high. In rev-vdW-DF2, 29 differences between them of over 0.2 eV (0.87 on average) were 58% off, and 86% had the right sign. So rev-vdW-DF2 missed our pass mark (0.2 eV and 25%, with differences under 50% off and 85% right in sign). RPBE met it. Trends between faces are barely tested. No measured case had a halogen, a precursor or a large ligand, or was on Mo or a silicide.", "A random 162 steps were searched again on PET-MAD alone, about three times as hard and from another seed. In rev-vdW-DF2 its top was over 0.1 eV lower (about 14% of a typical barrier) in 24, and that much higher in 11. Only 10 of the lower ones were converged saddles that lead to the products, and those were at most 0.5 eV lower.", "As a test of the program alone, VASP made r²SCAN+rVV10 single points on the same structures for 1099 steps of smaller fragments without spin. Its barriers differed from our DFT code's by a mean 0.004 eV (0.6% of their mean size), and by at most 0.03."], "outcome": "The top is a saddle that was converged on DFT's forces, with a negative curvature along its mode. DFT relaxations from its two sides gave the structures before and after it. Those could stop at 0.05 eV/Å, so either may be a shelf and no true minimum.", "top_above_the_reactants_eV": {"rev-vdW-DF2": 1.2, "r²SCAN+rVV10": 1.18, "optB88-vdW": 1.21, "RPBE": 1.32, "range": "0.14 eV, 11% of their mean size (0.03 eV without RPBE)"}, "reaction_energy_eV": {"rev-vdW-DF2": -0.07, "r²SCAN+rVV10": -0.27, "optB88-vdW": -0.13, "RPBE": -0.05, "range": "0.22 eV, 169% of their mean size (0.20 eV without RPBE)", "signs": "agree"}, "rates": {"about": "By transition-state theory, at kT/h over the highest in free energy of the top and the two sides, with no tunnelling, diffusion or count of equivalent paths. Where two fragments meet, a constant is per site, and is to be multiplied by both coverages. The adsorbate's atoms vibrate harmonically on a rigid slab, with imaginary modes and those under 50 cm⁻¹ raised to that, which understates the entropy of what is loosely bound.", "°C": [200, 300, 400], "forward": {"rev-vdW-DF2_zero_point_change_to_the_top_eV": -0.09, "rev-vdW-DF2_prefactor_over_the_top_at_300_°C_per_s": "1.1e+12", "log10_rate_constant_per_s": {"rev-vdW-DF2": [0.2, 2.3, 3.8], "r²SCAN+rVV10": [0.4, 2.4, 3.9], "optB88-vdW": [0.1, 2.2, 3.7], "RPBE": [-1.1, 1.2, 2.9], "range": [1.5, 1.2, 1.0], "range_without_RPBE": [0.3, 0.2, 0.2]}}, "backward": {"rev-vdW-DF2_zero_point_change_to_the_top_eV": 0.0, "rev-vdW-DF2_prefactor_over_the_top_at_300_°C_per_s": "1.5e+12", "log10_rate_constant_per_s": {"rev-vdW-DF2": [-1.4, 1.0, 2.6], "r²SCAN+rVV10": [-3.3, -0.6, 1.2], "optB88-vdW": [-2.1, 0.4, 2.1], "RPBE": [-2.4, 0.1, 1.9], "range": [1.9, 1.6, 1.4], "range_without_RPBE": [1.9, 1.6, 1.4]}}}, "in_rev-vdW-DF2": {"apart": {"CHNH2*": "C to 1 Si", "CH*": "C to 1 Pt and 2 Si", "NH2*": "N to 1 Si"}, "along_the_path": {"before": {"eV_against_the_top_on_the_structures_mesh": -0.85, "parting_C1–N3_Å": 1.51, "bonded": "C to 1 Pt and 1 Si; N to 1 Si"}, "top": {"eV_against_the_top_on_the_structures_mesh": 0.0, "parting_C1–N3_Å": 2.24, "bonded": "C to 1 Pt and 1 Si; N to 1 Si"}, "after": {"eV_against_the_top_on_the_structures_mesh": -0.41, "parting_C1–N3_Å": 3.29, "bonded": "C to 1 Pt and 1 Si; N to 1 Si"}}, "at_the_top": {"bonds_to_the_slab_Å": {"C1–Si(s)": [1.81], "C1–Pt(s)": [2.11], "N3–Si(s)": [1.79]}, "own_bonds_Å": {"C1–H2": 1.09, "N3–H4": 1.03, "N3–H5": 1.02}, "bader_charge_e": -1.27, "bader_charges_e": {"C1": -0.83, "H2": 0.1, "N3": -1.32, "H4": 0.38, "H5": 0.39}, "work_function_eV": {"clean": 5.07, "with_it": 4.49}, "d_band_centre_of_the_bonded_atoms_when_clean_eV": -3.27, "largest_move_of_a_slab_atom_Å": 0.16, "wavenumbers_cm-1": "326i 152 220 384 441 562 626 697 734 801 819 1498 3100 3346 3461", "structure_Å": "C1 0.00 0.00 0.85; H2 -0.51 0.50 1.68; N3 2.03 0.62 1.56; H4 2.02 1.41 2.22; H5 2.45 -0.21 2.00; Pt(s) 0.18 0.84 -1.08; Si(s) 0.11 -1.60 0.00; Si(s) 2.43 0.95 -0.15"}}, "notes_on_the_results": {"doubts": ["CH* moves an atom of the slab by 0.8 Å, so it doesn't simply lie on the face as that was cut."]}, "run_times": ["a search for a fragment's poses with the learned potential PET-MAD (101 atoms): 200 s on 16 vCPUs (AMD EPYC).", "a search for a step's saddles with the learned potential PET-MAD (101 atoms): 982 s on 16 vCPUs (AMD EPYC).", "rev-vdW-DF2 search for a saddle and its ends in our DFT code, with the learned potential PET-MAD choosing the steps (101 atoms): 1,507 s on 16 vCPUs (Intel Xeon).", "rev-vdW-DF2 relaxation of a slab in our DFT code (96 atoms): 43 s on 16 vCPUs (AMD EPYC).", "rev-vdW-DF2 single point on a slab in our DFT code, with a search for lower electronic states, 3 runs (96 to 101 atoms): 43 to 395 s each on 16 vCPUs (AMD EPYC).", "r²SCAN+rVV10 single point on a slab in our DFT code, with a search for lower electronic states, 2 runs (96 to 101 atoms): 161 to 204 s each on 16 vCPUs (AMD EPYC).", "optB88-vdW single point on a slab in our DFT code, with a search for lower electronic states, 2 runs (96 to 101 atoms): 54 to 65 s each on 16 vCPUs (AMD EPYC, Intel Xeon).", "RPBE single point on a slab in our DFT code, with a search for lower electronic states, 2 runs (96 to 101 atoms): 36 to 48 s each on 16 vCPUs (AMD EPYC, Intel Xeon).", "searches for saddles and their ends with a learned potential, and not DFT (101 atoms): 9 s on one shared H100.", "rev-vdW-DF2 force constants of an adsorbate by finite differences in our DFT code (101 atoms): 820 s on 16 vCPUs (AMD EPYC)."]}